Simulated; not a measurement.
{"series": "A free film of a compound in the phase body-centred tetragonal (P4₂/mnm) with (100) faces, 6 layers of cations thick, in a 2×1 cell, at its crystal's own lattice, with 4 × (H2O taken up) on each face of the cell", "what_changes": "the compound", "about": "These values are gathered from the members' own records, and the series may have further members that aren't given here. A pair of members is compared in the methods that have both. The methods disagree on it if two put it in opposite orders, each by more than any stated margin, and it's otherwise too close to tell if one is within that margin. Signs are counted likewise. A percentage is null where the mean size is within the margin. Agreement between methods doesn't show that they're right.", "quantities": [{"quantity": "the mean surface energy of its two faces, against free H2O at 0 K, in J/m²", "methods_and_checks": ["Single points, in VASP unless another code is named, on r²SCAN+rVV10 structures that the learned potential PET-MAD searched, at 0 K with static nuclei. One-shot HSE06 is HSE06's energy and levels on r²SCAN+rVV10's orbitals, without self-consistency. r²SCAN+rVV10's adsorption energies of water, with no vibrations, against 10 heats measured on oxides' powders: 39% off on average (our mark is 25%), and 10 are too large in size; the changes between them are 59% off (mark 50%), and 26 of 33 go the right way. This missed our marks. r²SCAN+rVV10's adsorption energies of water and ammonia, with no vibrations, against 6 from thermal desorption off single faces of TiO2 and MgO: 24% off on average (our mark is 25%), and 5 are too large in size; the changes between them are 40% off (mark 50%), and 6 of 6 go the right way. This met our marks. r²SCAN+rVV10's surface energies with water, against 7 measured on powders: 62% off on average (our mark is 25%), and 0 are too large in size; the changes between them are 92% off (mark 50%), and 13 of 17 go the right way. This missed our marks. A search with twice the effort, from another seed, found a lower form, by over 0.02 J/m², in 3 of 34 films with an ending or moved ions that keep their phase. The largest gain was 0.09 J/m², or 8% of their mean surface energy. The records give the forms so found, but a film with no such start may have missed as much."], "members": [{"member": "GaN", "r²SCAN+rVV10": -1.5, "r²SCAN": -1.435, "PBEsol": -1.268, "LDA": -1.8, "one-shot HSE06": -1.116}, {"member": "ZnO", "note": "Some of its molecules are on no cation, and its levels depend on how those are turned, so they aren't compared.", "r²SCAN+rVV10": -0.929, "r²SCAN": -0.891, "PBEsol": -1.063, "LDA": -1.529, "one-shot HSE06": -0.777}], "agreement": {"margin": 0.02, "all methods": {"on_each_member's_sign": {"agree": 2, "disagree": 0}, "on_each_pair's_order": {"agree": 1, "disagree": 0}}, "r²SCAN against r²SCAN+rVV10": {"on_each_member's_sign": {"agree": 2, "disagree": 0}, "on_each_pair's_order": {"agree": 1, "disagree": 0}, "mean_difference": 0.0515, "mean_absolute_difference_as_percent_of_the_mean_size": 4.2, "mean_absolute_difference_in_changes_between_members_as_percent_of_their_mean_size": 4.7}, "PBEsol against r²SCAN+rVV10": {"on_each_member's_sign": {"agree": 2, "disagree": 0}, "on_each_pair's_order": {"agree": 1, "disagree": 0}, "mean_difference": 0.049, "mean_absolute_difference_as_percent_of_the_mean_size": 15.1, "mean_absolute_difference_in_changes_between_members_as_percent_of_their_mean_size": 64.1}, "LDA against r²SCAN+rVV10": {"on_each_member's_sign": {"agree": 2, "disagree": 0}, "on_each_pair's_order": {"agree": 1, "disagree": 0}, "mean_difference": -0.45, "mean_absolute_difference_as_percent_of_the_mean_size": 37.1, "mean_absolute_difference_in_changes_between_members_as_percent_of_their_mean_size": 52.5}, "one-shot HSE06 against r²SCAN+rVV10": {"on_each_member's_sign": {"agree": 2, "disagree": 0}, "on_each_pair's_order": {"agree": 1, "disagree": 0}, "mean_difference": 0.268, "mean_absolute_difference_as_percent_of_the_mean_size": 22.1, "mean_absolute_difference_in_changes_between_members_as_percent_of_their_mean_size": 40.6}}}, {"quantity": "the film's energy over the compound's usual crystal, against free H2O at 0 K, in meV per cation", "methods_and_checks": ["Single points, in VASP unless another code is named, on r²SCAN+rVV10 structures that the learned potential PET-MAD searched, at 0 K with static nuclei. One-shot HSE06 is HSE06's energy and levels on r²SCAN+rVV10's orbitals, without self-consistency. r²SCAN+rVV10's adsorption energies of water, with no vibrations, against 10 heats measured on oxides' powders: 39% off on average (our mark is 25%), and 10 are too large in size; the changes between them are 59% off (mark 50%), and 26 of 33 go the right way. This missed our marks. r²SCAN+rVV10's adsorption energies of water and ammonia, with no vibrations, against 6 from thermal desorption off single faces of TiO2 and MgO: 24% off on average (our mark is 25%), and 5 are too large in size; the changes between them are 40% off (mark 50%), and 6 of 6 go the right way. This met our marks. r²SCAN+rVV10's surface energies with water, against 7 measured on powders: 62% off on average (our mark is 25%), and 0 are too large in size; the changes between them are 92% off (mark 50%), and 13 of 17 go the right way. This missed our marks. A search with twice the effort, from another seed, found a lower form, by over 0.02 J/m², in 3 of 34 films with an ending or moved ions that keep their phase. The largest gain was 0.09 J/m², or 8% of their mean surface energy. The records give the forms so found, but a film with no such start may have missed as much."], "members": [{"member": "GaN", "r²SCAN+rVV10": -146.1, "r²SCAN": -147.4, "PBEsol": -115.8, "LDA": -201.5, "one-shot HSE06": -98.3}, {"member": "ZnO", "note": "Some of its molecules are on no cation, and its levels depend on how those are turned, so they aren't compared.", "r²SCAN+rVV10": -96.1, "r²SCAN": -100.3, "PBEsol": -135.6, "LDA": -211.3, "one-shot HSE06": -93.7}], "agreement": {"margin": 3.0, "all methods": {"on_each_member's_sign": {"agree": 2, "disagree": 0}, "on_each_pair's_order": {"agree": 0, "disagree": 1}}, "r²SCAN against r²SCAN+rVV10": {"on_each_member's_sign": {"agree": 2, "disagree": 0}, "on_each_pair's_order": {"agree": 1, "disagree": 0}, "mean_difference": -2.75, "mean_absolute_difference_as_percent_of_the_mean_size": 2.3, "mean_absolute_difference_in_changes_between_members_as_percent_of_their_mean_size": 5.8}, "PBEsol against r²SCAN+rVV10": {"on_each_member's_sign": {"agree": 2, "disagree": 0}, "on_each_pair's_order": {"agree": 0, "disagree": 1}, "mean_difference": -4.6, "mean_absolute_difference_as_percent_of_the_mean_size": 28.8, "mean_absolute_difference_in_changes_between_members_as_percent_of_their_mean_size": 139.6}, "LDA against r²SCAN+rVV10": {"on_each_member's_sign": {"agree": 2, "disagree": 0}, "on_each_pair's_order": {"agree": 0, "disagree": 1}, "mean_difference": -85.3, "mean_absolute_difference_as_percent_of_the_mean_size": 70.4, "mean_absolute_difference_in_changes_between_members_as_percent_of_their_mean_size": 119.6}, "one-shot HSE06 against r²SCAN+rVV10": {"on_each_member's_sign": {"agree": 2, "disagree": 0}, "on_each_pair's_order": {"agree": 1, "disagree": 0}, "mean_difference": 25.1, "mean_absolute_difference_as_percent_of_the_mean_size": 20.7, "mean_absolute_difference_in_changes_between_members_as_percent_of_their_mean_size": 90.8}}}, {"quantity": "the energy of the change from the bare film, against free H2O at 0 K, in eV for each (H2O taken up)", "methods_and_checks": ["Single points, in VASP unless another code is named, on r²SCAN+rVV10 structures that the learned potential PET-MAD searched, at 0 K with static nuclei. One-shot HSE06 is HSE06's energy and levels on r²SCAN+rVV10's orbitals, without self-consistency. r²SCAN+rVV10's adsorption energies of water, with no vibrations, against 10 heats measured on oxides' powders: 39% off on average (our mark is 25%), and 10 are too large in size; the changes between them are 59% off (mark 50%), and 26 of 33 go the right way. This missed our marks. r²SCAN+rVV10's adsorption energies of water and ammonia, with no vibrations, against 6 from thermal desorption off single faces of TiO2 and MgO: 24% off on average (our mark is 25%), and 5 are too large in size; the changes between them are 40% off (mark 50%), and 6 of 6 go the right way. This met our marks. r²SCAN+rVV10's surface energies with water, against 7 measured on powders: 62% off on average (our mark is 25%), and 0 are too large in size; the changes between them are 92% off (mark 50%), and 13 of 17 go the right way. This missed our marks. A search with twice the effort, from another seed, found a lower form, by over 0.02 J/m², in 3 of 34 films with an ending or moved ions that keep their phase. The largest gain was 0.09 J/m², or 8% of their mean surface energy. The records give the forms so found, but a film with no such start may have missed as much."], "members": [{"member": "GaN", "r²SCAN+rVV10": -1.626, "r²SCAN": -1.485, "PBEsol": -1.349, "LDA": -1.702, "one-shot HSE06": -1.261}, {"member": "ZnO", "note": "Some of its molecules are on no cation, and its levels depend on how those are turned, so they aren't compared.", "r²SCAN+rVV10": -1.033, "r²SCAN": -0.926, "PBEsol": -0.969, "LDA": -1.288, "one-shot HSE06": -0.807}], "agreement": {"margin": 0.03, "all methods": {"on_each_member's_sign": {"agree": 2, "disagree": 0}, "on_each_pair's_order": {"agree": 1, "disagree": 0}}, "r²SCAN against r²SCAN+rVV10": {"on_each_member's_sign": {"agree": 2, "disagree": 0}, "on_each_pair's_order": {"agree": 1, "disagree": 0}, "mean_difference": 0.124, "mean_absolute_difference_as_percent_of_the_mean_size": 9.3, "mean_absolute_difference_in_changes_between_members_as_percent_of_their_mean_size": 5.7}, "PBEsol against r²SCAN+rVV10": {"on_each_member's_sign": {"agree": 2, "disagree": 0}, "on_each_pair's_order": {"agree": 1, "disagree": 0}, "mean_difference": 0.17, "mean_absolute_difference_as_percent_of_the_mean_size": 12.8, "mean_absolute_difference_in_changes_between_members_as_percent_of_their_mean_size": 35.9}, "LDA against r²SCAN+rVV10": {"on_each_member's_sign": {"agree": 2, "disagree": 0}, "on_each_pair's_order": {"agree": 1, "disagree": 0}, "mean_difference": -0.166, "mean_absolute_difference_as_percent_of_the_mean_size": 12.4, "mean_absolute_difference_in_changes_between_members_as_percent_of_their_mean_size": 30.2}, "one-shot HSE06 against r²SCAN+rVV10": {"on_each_member's_sign": {"agree": 2, "disagree": 0}, "on_each_pair's_order": {"agree": 1, "disagree": 0}, "mean_difference": 0.295, "mean_absolute_difference_as_percent_of_the_mean_size": 22.2, "mean_absolute_difference_in_changes_between_members_as_percent_of_their_mean_size": 23.4}}}, {"quantity": "the mean surface stress, in N/m", "methods_and_checks": ["Single points, in VASP unless another code is named, on r²SCAN+rVV10 structures that the learned potential PET-MAD searched, at 0 K with static nuclei. One-shot HSE06 is HSE06's energy and levels on r²SCAN+rVV10's orbitals, without self-consistency. It hasn't been checked against measurements. A search with twice the effort, from another seed, found a lower form, by over 0.02 J/m², in 3 of 34 films with an ending or moved ions that keep their phase. The largest gain was 0.09 J/m², or 8% of their mean surface energy. The records give the forms so found, but a film with no such start may have missed as much."], "members": [{"member": "GaN", "r²SCAN+rVV10": -1.8}, {"member": "ZnO", "note": "Some of its molecules are on no cation, and its levels depend on how those are turned, so they aren't compared.", "r²SCAN+rVV10": 0.71}]}]}